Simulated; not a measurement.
{"formula": "CoPO4", "space_group": "P2_1", "property": "band gap", "method": {"name": "HSE06, without phonons or spin–orbit coupling", "program": "dft", "known_error": "In our tests on 44 magnetic insulators of 3d metals, HSE06 missed the measured gap, mostly an edge of absorption, by 0.7 eV on average, and was usually too wide."}, "notes": ["Whether the gap is direct is judged in the zone of the magnetic cell, which is twice as large as the crystal's primitive cell and folds its bands.", "Excitations within a partly filled d shell can absorb light far below this gap.", "The remaining notes are on the crystal's structure and ground state.", "r²SCAN+U can choose the wrong magnetic order, or give one to a crystal that really has none."], "caution": "The crystal's structure or ground state is in some doubt; see the notes after the results.", "values": {"band_gap_eV": 3.0, "gap_type": "indirect", "least_direct_gap_eV": 3.03, "sizes_of_the_largest_moments_within_atomic_spheres_μB": {"Co": 2.98, "O": 0.14}}, "measured": ["Measured on CoPO4 (Pnma): ordered moment 3.1 μB (for Co, neutron powder diffraction)."], "structure": {"cell": {"a": 4.868, "b": 8.337, "c": 5.177, "beta": 119.09}, "sites": [["Co", "2a", 0.033, 0, 0.3079], ["P", "2a", 0.2954, 0.633, 0.3309], ["O", "2a", 0.0947, 0.5258, 0.4165], ["O", "2a", 0.1587, 0.8022, 0.2558], ["O", "2a", 0.2962, 0.5572, 1.061], ["O", "2a", 0.3657, 0.1431, 0.4138]], "relaxed_in": "r²SCAN+U (U = 2.3 eV on Co)", "starting_structure": "a calculated one from the Open Quantum Materials Database"}, "ground_state": {"method": "r²SCAN+U", "program": "dft", "energy_above_hull_meV_per_atom": 76, "band_gap_eV": 1.58, "magnetic_order": "antiferromagnetic"}, "notes_on_the_results": {"notes": ["The remaining notes are on the crystal's structure and ground state.", "The crystal's relaxation moved far from the starting structure.", "Another structure of this formula, one from the Materials Project in space group Cmcm, lies 61 meV per atom below the crystal.", "Another structure of this formula, one from the Materials Project in space group Pnma, lies 54 meV per atom below the crystal."]}, "run_times": {"this_property": ["HSE06 single point with band energies (24 atoms, 24 k-points, bands at 6 k-points, spin-polarised): 1.8 min on 16 vCPUs (Intel Xeon)."]}}